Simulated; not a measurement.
{"formula": "C28H28CuN2O8", "space_group": "P-1", "property": "electric field gradients and quadrupole couplings", "method": {"name": "r²SCAN+rVV10", "program": "dft", "known_error": "In our tests on 74 crystals, none a known magnet or with a U, 83 quadrupole couplings lay typically 10% from the measured ones, but small ones can be far off, and in four salts with nearly degenerate d orbitals Fe's Mössbauer splittings were mostly 1.6 to 3 times too large."}, "notes": ["The gradients are for atoms at rest. Vzz is the tensor's principal value of largest size. A coupling is the size of eQVzz/h, for the isotope's tabulated quadrupole moment Q (Stone, IAEA, INDC(NDS)-0833, 2021). A site's number counts its element's sites in the structure's order.", "The gradients are those of the magnetic state, whose order, uneven filling of the orbitals or slight distortion can give a site a gradient or an asymmetry that the structure's symmetry forbids. Where it makes a site's atoms differ, the largest is given. An NQR line leaves out the hyperfine field of that order, which would split it.", "Our tests had no ²H, and no ¹⁴N in a molecule. Where water or a CH₃, NH₃ or NH₄ group turns, a measured coupling is an average, and can be far smaller.", "The remaining notes are on the crystal's structure and ground state.", "r²SCAN binds monovalent Cu in oxides too weakly against divalent Cu and the metal, by about 0.1 eV for each Cu atom in our test against measurement. So it makes Cu₂O unstable against CuO and Cu, though the real one is stable.", "Without a U, the gap in r²SCAN+rVV10 of a compound with moments on an open d shell can be several times too narrow.", "r²SCAN+rVV10 can choose the wrong magnetic order, or give one to a crystal that really has none."], "caution": "Some of these results are doubtful; see the notes after them.", "structure": {"cell": {"a": 7.532, "b": 7.584, "c": 11.101, "alpha": 83.39, "beta": 77.68, "gamma": 88.39}, "sites": [["N", "2i", 0.1464, 0.7794, 0.9754], ["H", "2i", 0.0366, 0.6533, 0.1486], ["H", "2i", 0.0983, 0.6446, 0.6828], ["H", "2i", 0.141, 0.1895, 0.6285], ["H", "2i", 0.2014, 0.5021, 0.356], ["H", "2i", 0.1897, 0.3632, 0.1073], ["H", "2i", 0.2769, 0.2896, 0.3155], ["H", "2i", 0.2696, 0.8871, 0.7997], ["H", "2i", 0.3185, 0.3633, 0.4524], ["H", "2i", 0.3177, 0.1035, 1.0215], ["H", "2i", 0.388, 0.7902, 0.571], ["H", "2i", 0.4351, 0.6088, 0.7443], ["H", "2i", 0.444, 0.2937, 0.7848], ["H", "2i", 0.4303, 0.9979, 0.2663], ["H", "2i", 0.4561, 0.7231, 0.0848], ["Cu", "1a", 0, 0, 0], ["C", "2i", 0.0258, 0.1989, 0.5837], ["C", "2i", 0.0432, 0.2843, 0.4647], ["C", "2i", 0.1091, 0.7107, 0.5894], ["C", "2i", 0.1271, 0.6367, 0.0606], ["C", "2i", 0.1378, 0.8802, 0.3508], ["C", "2i", 0.1519, 0.9686, 0.2235], ["C", "2i", 0.2196, 0.3645, 0.3934], ["C", "2i", 0.2134, 0.4769, 0.0372], ["C", "2i", 0.2587, 0.7687, 0.8652], ["C", "2i", 0.2718, 0.7891, 0.528], ["C", "2i", 0.2885, 0.8748, 0.4078], ["C", "2i", 0.3247, 0.4622, 0.9211], ["C", "2i", 0.3494, 0.6133, 0.8356], ["C", "2i", 0.4134, 0.2899, 0.8859], ["O", "2i", 0.0126, 0.9687, 0.1761], ["O", "2i", 0.3039, 0.1404, 0.9353], ["O", "2i", 0.3028, 0.0385, 0.1674], ["O", "2i", 0.4489, 0.9491, 0.3503]], "relaxed_in": "r²SCAN+rVV10", "starting_structure": "a measured one from the Crystallography Open Database"}, "values": {"sites": {"N": {"Vzz_1e21_V_per_m2": -5.68, "asymmetry": 0.06, "isotope": "14N", "quadrupole_coupling_size_MHz": 2.81, "highest_NQR_line_MHz": 2.15}, "H1": {"Vzz_1e21_V_per_m2": 2.79, "asymmetry": 0.06, "isotope": "2H", "quadrupole_coupling_size_MHz": 0.193, "highest_NQR_line_MHz": 0.148}, "H2": {"Vzz_1e21_V_per_m2": 2.87, "asymmetry": 0.06, "isotope": "2H", "quadrupole_coupling_size_MHz": 0.199, "highest_NQR_line_MHz": 0.152}, "H3": {"Vzz_1e21_V_per_m2": 2.84, "asymmetry": 0.05, "isotope": "2H", "quadrupole_coupling_size_MHz": 0.196, "highest_NQR_line_MHz": 0.15}, "H4": {"Vzz_1e21_V_per_m2": 2.76, "asymmetry": 0.03, "isotope": "2H", "quadrupole_coupling_size_MHz": 0.191, "highest_NQR_line_MHz": 0.144}, "H5": {"Vzz_1e21_V_per_m2": 2.83, "asymmetry": 0.07, "isotope": "2H", "quadrupole_coupling_size_MHz": 0.195, "highest_NQR_line_MHz": 0.15}, "H6": {"Vzz_1e21_V_per_m2": 2.75, "asymmetry": 0.03, "isotope": "2H", "quadrupole_coupling_size_MHz": 0.19, "highest_NQR_line_MHz": 0.144}, "H7": {"Vzz_1e21_V_per_m2": 2.76, "asymmetry": 0.07, "isotope": "2H", "quadrupole_coupling_size_MHz": 0.191, "highest_NQR_line_MHz": 0.147}, "H8": {"Vzz_1e21_V_per_m2": 2.81, "asymmetry": 0.05, "isotope": "2H", "quadrupole_coupling_size_MHz": 0.194, "highest_NQR_line_MHz": 0.148}, "H9": {"Vzz_1e21_V_per_m2": 2.82, "asymmetry": 0.21, "isotope": "2H", "quadrupole_coupling_size_MHz": 0.195, "highest_NQR_line_MHz": 0.156}, "H10": {"Vzz_1e21_V_per_m2": 2.9, "asymmetry": 0.08, "isotope": "2H", "quadrupole_coupling_size_MHz": 0.201, "highest_NQR_line_MHz": 0.154}, "H11": {"Vzz_1e21_V_per_m2": 2.87, "asymmetry": 0.07, "isotope": "2H", "quadrupole_coupling_size_MHz": 0.198, "highest_NQR_line_MHz": 0.152}, "H12": {"Vzz_1e21_V_per_m2": 2.65, "asymmetry": 0.07, "isotope": "2H", "quadrupole_coupling_size_MHz": 0.183, "highest_NQR_line_MHz": 0.141}, "H13": {"Vzz_1e21_V_per_m2": 2.67, "asymmetry": 0.19, "isotope": "2H", "quadrupole_coupling_size_MHz": 0.184, "highest_NQR_line_MHz": 0.147}, "H14": {"Vzz_1e21_V_per_m2": 2.64, "asymmetry": 0.06, "isotope": "2H", "quadrupole_coupling_size_MHz": 0.183, "highest_NQR_line_MHz": 0.14}, "Cu": {"Vzz_1e21_V_per_m2": -11.3, "asymmetry": 0.19, "Vzz_axis": "at 83° to its shortest bond (to O)", "isotope": "63Cu", "quadrupole_coupling_size_MHz": 60.0, "highest_NQR_line_MHz": 30.2}, "C1": {"Vzz_1e21_V_per_m2": 3.03, "asymmetry": 0.17}, "C2": {"Vzz_1e21_V_per_m2": 2.3, "asymmetry": 0.4}, "C3": {"Vzz_1e21_V_per_m2": 2.98, "asymmetry": 0.23}, "C4": {"Vzz_1e21_V_per_m2": 2.94, "asymmetry": 0.89}, "C5": {"Vzz_1e21_V_per_m2": 1.15, "asymmetry": 0.97}, "C6": {"Vzz_1e21_V_per_m2": 3.54, "asymmetry": 0.52}, "C7": {"Vzz_1e21_V_per_m2": 0.62, "asymmetry": 0.17}, "C8": {"Vzz_1e21_V_per_m2": 2.68, "asymmetry": 0.03}, "C9": {"Vzz_1e21_V_per_m2": 3.38, "asymmetry": 0.87}, "C10": {"Vzz_1e21_V_per_m2": 2.07, "asymmetry": 0.32}, "C11": {"Vzz_1e21_V_per_m2": -3.45, "asymmetry": 0.23}, "C12": {"Vzz_1e21_V_per_m2": 4.12, "asymmetry": 0.08}, "C13": {"Vzz_1e21_V_per_m2": 2.72, "asymmetry": 0.1}, "C14": {"Vzz_1e21_V_per_m2": 3.21, "asymmetry": 0.44}, "O1": {"Vzz_1e21_V_per_m2": 10.9, "asymmetry": 0.87, "isotope": "17O", "quadrupole_coupling_size_MHz": 6.76, "highest_NQR_line_MHz": 1.83}, "O2": {"Vzz_1e21_V_per_m2": 16.3, "asymmetry": 0.92, "isotope": "17O", "quadrupole_coupling_size_MHz": 10.1, "highest_NQR_line_MHz": 2.7}, "O3": {"Vzz_1e21_V_per_m2": -11.1, "asymmetry": 0.82, "isotope": "17O", "quadrupole_coupling_size_MHz": 6.86, "highest_NQR_line_MHz": 1.87}, "O4": {"Vzz_1e21_V_per_m2": 13.8, "asymmetry": 0.59, "isotope": "17O", "quadrupole_coupling_size_MHz": 8.54, "highest_NQR_line_MHz": 2.42}}}, "ground_state": {"method": "r²SCAN+rVV10", "program": "dft", "energy_above_hull_meV_per_atom": 183, "magnetic_order": "ferromagnetic", "kind_of_order_is_decided_in_this_method": false}, "notes_on_the_results": {"notes": ["By Löwdin's projections, Cu's d orbitals hold 9.30 electrons, and dxy + dx²−y² − (dxz + dyz)/2 − dz² is −0.59, with z along the axis of Vzz. These counts move charge from anions to cations, so they compare only between sites with like neighbours, and to about 0.03 electron. A positive imbalance makes Vzz more positive, but uneven p orbitals, which aren't counted, often outweigh it.", "Where the asymmetry is near 1, Vzz's sign and axis say little.", "The remaining notes are on the crystal's structure and ground state.", "The magnetic order is undecided, since the lowest states are too close to rank with confidence. The spins lie 7.5 Å or more apart and hardly couple, so they would be paramagnetic at all but the lowest temperatures."]}, "run_times": {"this_property": ["r²SCAN+rVV10 single point with electric field gradients (67 atoms, 90 k-points, spin-polarised): 1.8 min on 16 vCPUs (AMD EPYC).", "r²SCAN+rVV10 single point (67 atoms, 90 k-points, spin-polarised): 3.1 min on 16 vCPUs (AMD EPYC).", "Together these used 79 vCPU-minutes."]}}